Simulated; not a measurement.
{"formula": "BaZnSe2", "space_group": "Pnma", "property": "electronic permittivity and Born charges", "method": {"name": "HSE06 perturbation theory, with the ions held, on the structure from r²SCAN+rVV10", "program": "dft", "known_error": "In our tests of HSE06 on 19 crystals without moments, the electronic permittivity was typically 2% from the measured one, and at worst 35% too low."}, "notes": ["The indices and the reflectance, at normal incidence, hold well below the gap and above the vibrations, and the polarisability is by Clausius and Mossotti's relation. A single permittivity is a mean over directions, and the single index and the reflectance follow from the mean electronic permittivity. The principal indices are listed lowest first, and the birefringence is their spread.", "Tensors have x along a and y in the plane of a and b, and a Born tensor is that of the atom at its site's listed position, with a row for each direction of the field. An element's sites are numbered in the structure's order.", "The structure's stability wasn't tested in HSE06.", "The remaining notes are on the crystal's structure and ground state.", "The gap in r²SCAN+rVV10 is typically 20 to 30% too narrow, by our tests."], "caution": "Some of these results are doubtful; see the notes after them.", "values": {"electronic_permittivity": 5.24, "refractive_index": 2.29, "principal_refractive_indices": [2.265, 2.269, 2.335], "birefringence": 0.071, "reflectance_below_the_gap": 0.154, "electronic_polarisability_Å3_per_formula_unit": 16.2, "electronic_permittivity_tensor": [[5.15, 0, 0], [0, 5.45, 0], [0, 0, 5.13]], "born_charges_e": [{"site": "Ba", "mean": 2.64, "tensor": [[2.75, 0, -0.03], [0, 2.77, 0], [0.25, 0, 2.41]]}, {"site": "Zn", "mean": 1.94, "tensor": [[1.66, 0, 0.43], [0, 2.23, 0], [0.43, 0, 1.93]]}, {"site": "Se1", "mean": -2.41, "tensor": [[-2.47, 0, -0.08], [0, -2.82, 0], [-0.07, 0, -1.93]]}, {"site": "Se2", "mean": -2.18, "tensor": [[-1.94, 0, 0.25], [0, -2.18, 0], [0.2, 0, -2.41]]}]}, "structure": {"cell": {"a": 7.191, "b": 4.206, "c": 15.316}, "sites": [["Ba", "4c", 0.0472, 0.25, 0.1557], ["Zn", "4c", 0.3903, 0.25, 0.9366], ["Se", "4c", 0.2246, 0.25, 0.5193], ["Se", "4c", 0.272, 0.25, 0.7935]], "relaxed_in": "r²SCAN+rVV10", "starting_structure": "a calculated one from the Alexandria database"}, "ground_state": {"method": "r²SCAN+rVV10", "program": "dft", "energy_above_hull_meV_per_atom": 67, "magnetic_order": "none"}, "notes_on_the_results": {"notes": ["Those differ slightly, which adds to the error of any difference between the runs, and can by itself fail a check.", "The field's k-mesh was a little too coarse. So HSE06's response is corrected by two thirds of the change that r²SCAN shows from that mesh to a converged one, since HSE06's electronic permittivity changed by about that share in our tests. Uncorrected, the mean electronic permittivity is 5.14."]}, "run_times": {"this_property": ["HSE06 single point (16 atoms, 12 k-points): 45 s on 16 vCPUs (Intel Xeon).", "HSE06 DFPT permittivity and Born charges with their ground state (16 atoms, 12 k-points): 14 min on 32 vCPUs (Intel Xeon).", "r²SCAN DFPT permittivity and Born charges with their ground state (16 atoms, 12 k-points): 69 s on 16 vCPUs (AMD EPYC).", "r²SCAN DFPT permittivity and Born charges with their ground state (16 atoms, 30 k-points, further k-points of its own for the field's response): 2.1 min on 16 vCPUs (Intel Xeon).", "Together these used 8.6 vCPU-hours."]}}